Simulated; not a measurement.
{"formula": "MgB2O4", "space_group": "Pbcn", "property": "band gap", "method": {"name": "HSE06, without phonons or spin–orbit coupling, but for the values that name the coupling", "program": "dft"}, "notes": ["HSE06's band edges were sought on its k-mesh, at points where the ground state's bands lie at or near their edges, and where its own levels pointed to a narrower gap. So a place that symmetry doesn't fix is usually taken from those bands, and is only rough.", "Coordinates of k are in the reciprocal axes of the conventional cell."], "caution": "The crystal's structure or ground state is in some doubt; see the notes after the results.", "values": {"band_gap_eV": 7.04, "gap_type": "indirect", "valence_top_at": "near k = (0, 0.44, 0)", "conduction_bottom_at": "Γ", "least_direct_gap_eV": 7.34, "least_direct_gap_at": "Γ", "band_gap_with_spin_orbit_eV": 7.04}, "structure": {"cell": {"a": 11.12, "b": 4.31, "c": 5.671}, "sites": [["Mg", "4c", 0, 0.1254, 0.25], ["B", "8d", 0.1915, 0.3235, 0.5919], ["O", "8d", 0.0828, 0.2071, 0.5552], ["O", "8d", 0.2043, 0.3546, 0.1149]], "relaxed_in": "r²SCAN", "starting_structure": "a guess, made by putting other elements into another crystal's structure, and relaxing or resizing it with learned potentials"}, "ground_state": {"method": "r²SCAN", "program": "dft", "energy_above_hull_meV_per_atom": 69, "band_gap_eV": 5.88, "magnetic_order": "none"}, "notes_on_the_results": {"notes": ["Spin–orbit coupling doesn't change the gap in r²SCAN on this structure, and so is taken not to change HSE06's.", "The remaining notes are on the crystal's structure and ground state.", "Another structure of this formula, one from OQMD in space group C2/c, lies 36 meV per atom below the crystal."], "on_the_method": {"known_error": "In our tests on 19 crystals other than halides to which it gave over 6 eV, HSE06 missed the measured gap, mostly an edge of absorption, by 0.65 eV on average, and was usually too narrow."}}, "run_times": {"this_property": ["HSE06 single point with band energies (28 atoms, 30 k-points, bands at 8 k-points): 20 s on 16 vCPUs (AMD EPYC).", "r²SCAN+SOC single point with band energies (28 atoms, 32 k-points, with a search for the band edges over many further k-points): 20 s on 16 vCPUs (AMD EPYC).", "Together these used 11 vCPU-minutes.", "Of these, the runs added for a study of the band edges with spin–orbit coupling (methods run: r²SCAN+SOC) used 5.3 vCPU-minutes.", "A calculation may also rest on runs that weren't added for it."]}}